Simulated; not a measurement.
{"material": "Ni₂Si on CdS(000-1)", "family": "semiconductors under one contact", "design": {"semiconductor": "CdS", "face": "(000-1)", "contact": "Ni2Si"}, "name": "Ni₂Si on CdS(000-1)", "semiconductor": "CdS", "semiconductor_face": "(000-1)", "contact": "Ni2Si", "contact_structure": "Co₂Si type", "contact_space_group": "Pnma", "spin": "none, so any magnetic order is left out", "terminating_element": null, "segregated_element": null, "method": "Periodic cells of alternating semiconductor and contact, each with two interfaces and its own orientation of the contact, which takes the strain. The learned potential PET-MAD chose each cell's endings and arrangement. Our DFT code then relaxed all but the semiconductor's middle in r²SCAN (PAW, 480 eV). A barrier joins r²SCAN's Fermi level to the bulk's HSE06 band edges through the electrostatic potential in that middle, with spin–orbit coupling in the valence edge. It is the named face's, and the interface energy is the mean of that face's and the opposite one's. The interface energy is against the bulk semiconductor and the strained contact, whose strain energy is the learned potential's, at the chemical potentials given, which are in the middle of any range that is left free, and against the pure element for any added atoms. That with no reservoir has each cell at the potentials that favour it least, of those that the two crystals allow. A relaxation has settled once its forces are under 0.12 eV/Å and the next step promises under 0.03 eV, or once they are under 0.35 eV/Å and two steps have gained under 0.03 eV.", "check_against_measurements": {"summary": "The calculated electron barriers were compared with 84 published values, for cleanly laid metals and a few silicides on 16 semiconductors, and their difference between two semiconductors under one contact was 0.42 eV off (root mean square), or 0.38 eV without two partly finished cases. Diamond, SiC, GaN and ZnO were then set aside, as their barriers had been 0.6 to 1.2 eV off in separate checks of changing the contact, and on the other eleven it was 0.30 eV off, against 0.58 eV for predicting none, with barriers that were 0.16 eV too low on average, and nearly 0.4 eV on ZnS, ZnTe and CdTe. The difference between two contacts on one III–V crystal was worse than predicting none, and so was that between two nitrides or other such compounds on Si or Ge. On Ge, counting a later comparison, six of the seven contacts that were calculated under 0.35 eV measure 0.49 to 0.60. The ordered alloys, InAs, GaSb, AlSb, AlP, BP, BAs, BeTe, CdSe, the polar faces of CdS, compound contacts on any of these but Si and Ge, hole barriers, interface energies and the effect of changing the face are unchecked.", "properties": {"electron barrier": {"bar": "missed, with an error in a change of 0.42 eV, against a bar of 0.40 and 1.50 for predicting no change, once two partly finished cases are counted", "least_change_taken_as_resolved": "0.45 eV"}}, "failed": {"a barrier's change between two contacts on one III–V crystal": "an error in a change of 0.22 eV, against a bar of 0.40 and 0.17 for predicting no change", "a barrier's change between two nitrides or other such compounds on Si or Ge": "an error in a change of 0.36 eV, against a bar of 0.40 and 0.26 for predicting no change"}}, "notes": ["on this polar face the barrier is rough, as the potential's slope in the semiconductor's middle is followed in a straight line to the face", "every interface is clean and at 0 K; the search lets the outer 3 to 4 Å of each crystal mix, which for a reactive metal can take up most or all of the contact, as that may be only 11 Å thick", "the search is short and can miss the lowest arrangement, and the barriers have no image lowering or band bending", "the k-mesh is shifted to leave out the zone's centre, so states at a band's very edge aren't sampled; a negative barrier means that the Fermi level lies in the band, and its size is rough", "VASP supplied the band edges' small steps from the k-mesh to the true extrema, and the spin–orbit shift", "the search could add or remove outer atoms, so the element that meets the contact needn't be the one that usually ends this face"], "caution": "Some of these results are doubtful; see the notes after them.", "electron_barrier_eV": 0.57, "hole_barrier_eV": 1.6, "hse06_band_gap_eV": 2.16, "interface_energy_J_per_m2": 1.37, "interface_energy_with_no_reservoir_J_per_m2": 2.0, "values_are": "means over the cells", "cells_without_a_result": 0, "barrier_standard_error_eV": 0.11, "barrier_standard_error_is": "from these cells' scatter", "chemical_potentials_against_the_elements_eV": {"Cd": -0.81, "S": -0.81, "Ni": -0.4, "Si": -0.79}, "cells": [{"contact_face": "(001)", "contact_strains_percent": [-1.4, -2.3], "area_angstrom2": 105.4, "formula": "Cd49Ni99S56Si47", "electron_barrier_eV": 0.39, "hole_barrier_eV": 1.78, "interface_energy_J_per_m2": 1.45, "rough_electron_barrier_at_the_opposite_face_eV": -0.02, "k_mesh": [4, 2, 1], "largest_force_eV_per_angstrom": 0.067, "relaxation_settled": true, "thickest_mixed_layer_angstrom": 0.0, "contact_atoms": 146, "contact_atoms_over_3.6_angstrom_from_the_semiconductors": 111, "structure_from_the_learned_potential": {"lattice_angstrom": [[6.256, 3.612, 0.0], [-10.426, 10.835, 0.0], [-2.07, 4.644, 40.347]], "species": ["Ni", "Ni", "Ni", "Ni", "Ni", "Ni", "Si", "Si", "Si", "Si", "Si", "Si", "Ni", "Ni", "Ni", "Ni", "Ni", "Ni", "Ni", "Ni", "Ni", "Ni", "Ni", "Si", "Si", "Si", "Si", "Si", "Ni", "Ni", "Ni", "Ni", "Ni", "Ni", "S", "S", "S", "S", "S", "S", "S", "Cd", "Cd", "Cd", "Cd", "Cd", "Cd", "Cd", "S", "S", "S", "S", "S", "S", "S", "Cd", "Cd", "Cd", "Cd", "Cd", "Cd", "Cd", "S", "S", "S", "S", "S", "S", "S", "Cd", "Cd", "Cd", "Cd", "Cd", "Cd", "Cd", "S", "S", "S", "S", "S", "S", "S", "Cd", "Cd", "Cd", "Cd", "Cd", "Cd", "Cd", "S", "S", "S", "S", "S", "S", "S", "Cd", "Cd", "Cd", "Cd", "Cd", "Cd", "Cd", "S", "S", "S", "S", "S", "S", "S", "Cd", "Cd", "Cd", "Cd", "Cd", "Cd", "Cd", "S", "S", "S", "S", "S", "S", "S", "Cd", "Cd", "Cd", "Cd", "Cd", "Cd", "Cd", "S", "S", "S", "S", "S", "S", "S", "Ni", "Ni", "Ni", "Ni", "Ni", "Ni", "Ni", "Ni", "Ni", "Ni", "Si", "Si", "Si", "Si", "Si", "Si", "Ni", "Ni", "Ni", "Ni", "Ni", "Ni", "Ni", "Ni", "Ni", "Ni", "Ni", "Ni", "Si", "Si", "Si", "Si", "Si", "Si", "Ni", "Ni", "Ni", "Ni", "Ni", "Ni", "Ni", "Ni", "Ni", "Ni", "Ni", "Ni", "Si", "Si", "Si", "Si", "Si", "Si", "Ni", "Ni", "Ni", "Ni", "Ni", "Ni", "Ni", "Ni", "Ni", "Ni", "Ni", "Ni", "Si", "Si", "Si", "Si", "Si", "Si", "Ni", "Ni", "Ni", "Ni", "Ni", "Ni", "Ni", "Ni", "Ni", "Ni", "Ni", "Ni", "Si", "Si", "Si", "Si", "Si", "Si", "Ni", "Ni", "Ni", "Ni", "Ni", "Ni", "Ni", "Ni", "Ni", "Ni", "Ni", "Ni", "Si", "Si", "Si", "Si", "Si", "Si", "Ni", "Ni", "Ni", "Ni", "Ni", "Ni"], "cartesian_positions_angstrom": [[-3.398, 13.436, -15.371], [-1.003, 9.29, -15.299], [-4.105, 7.44, -15.265], [-6.551, 11.674, -15.222], [-1.65, 3.189, -15.199], [1.448, 5.045, -15.142], [-4.411, 11.526, -14.533], [-7.495, 9.746, -14.532], [-1.916, 7.383, -14.47], [-5.152, 5.518, -14.464], [0.527, 3.034, -14.429], [3.651, 4.84, -14.425], [-0.867, 5.384, -14.196], [2.315, 7.218, -14.194], [-6.389, 7.706, -14.113], [-3.195, 9.555, -14.113], [1.58, 0.988, -14.06], [4.898, 2.901, -14.052], [-2.55, 11.963, -13.447], [-3.212, 5.892, -13.287], [2.456, 3.3, -13.19], [-5.611, 10.036, -13.207], [-0.748, 1.626, -13.08], [-2.088, 3.952, -13.007], [-6.866, 12.215, -12.956], [-4.461, 8.06, -12.973], [0.747, 6.267, -12.921], [-1.495, 10.156, -12.662], [0.145, 4.098, -12.364], [2.937, 5.706, -12.349], [-2.247, 8.087, -12.303], [-5.581, 6.158, -12.284], [-4.635, 12.252, -12.187], [-8.02, 10.306, -12.187], [-10.215, 10.769, -11.973], [-0.138, 7.791, -11.506], [-1.418, 2.826, -11.227], [2.018, 4.065, -11.218], [-3.655, 6.691, -11.236], [-2.405, 11.726, -11.256], [-6.098, 10.883, -11.216], [-0.01, 0.015, -9.318], [-0.0, 7.236, -9.005], [2.099, 3.605, -8.711], [-2.154, 10.896, -8.767], [-2.041, 3.532, -8.707], [-4.114, 7.18, -8.697], [-6.262, 10.878, -8.576], [1.979, 1.169, -8.096], [-2.049, 8.483, -8.081], [-6.225, 8.403, -8.075], [-4.154, 4.738, -8.069], [-0.012, 4.885, -8.068], [4.264, 4.719, -8.059], [-4.191, 12.178, -8.055], [-8.341, 12.039, -5.5], [-6.256, 8.427, -5.5], [-4.17, 12.039, -5.5], [-4.17, 4.816, -5.5], [-2.085, 8.427, -5.5], [4.17, 4.816, -5.5], [0.0, 4.816, -5.5], [-6.256, 10.835, -4.666], [-4.17, 7.223, -4.666], [-2.085, 10.835, -4.666], [-2.085, 3.612, -4.666], [0.0, 7.223, -4.666], [0.0, 0.0, -4.666], [2.085, 3.612, -4.666], [-6.256, 10.835, -2.112], [-4.17, 7.223, -2.112], [-2.085, 10.835, -2.112], [-2.085, 3.612, -2.112], [0.0, 7.223, -2.112], [0.0, 0.0, -2.112], [2.085, 3.612, -2.112], [-8.341, 12.039, -1.277], [-6.256, 8.427, -1.277], [-4.17, 12.039, -1.277], [-4.17, 4.816, -1.277], [-2.085, 8.427, -1.277], [4.17, 4.816, -1.277], [0.0, 4.816, -1.277], [-8.341, 12.039, 1.277], [-6.256, 8.427, 1.277], [-4.17, 12.039, 1.277], [-4.17, 4.816, 1.277], [-2.085, 8.427, 1.277], [4.17, 4.816, 1.277], [0.0, 4.816, 1.277], [-6.256, 10.835, 2.112], [-4.17, 7.223, 2.112], [-2.085, 10.835, 2.112], [-2.085, 3.612, 2.112], [0.0, 7.223, 2.112], [0.0, 0.0, 2.112], [2.085, 3.612, 2.112], [-6.256, 10.835, 4.666], [-4.17, 7.223, 4.666], [-2.085, 10.835, 4.666], [-2.085, 3.612, 4.666], [0.0, 7.223, 4.666], [0.0, 0.0, 4.666], [2.085, 3.612, 4.666], [-8.341, 12.039, 5.5], [-6.256, 8.427, 5.5], [-4.17, 12.039, 5.5], [-4.17, 4.816, 5.5], [-2.085, 8.427, 5.5], [4.17, 4.816, 5.5], [0.0, 4.816, 5.5], [-6.225, 8.422, 8.025], [2.094, 1.263, 8.043], [-4.128, 4.793, 8.038], [-4.172, 12.036, 8.045], [-2.084, 8.407, 8.042], [4.095, 4.792, 8.056], [0.009, 4.75, 8.057], [-0.002, 0.025, 8.775], [-2.064, 10.834, 8.806], [-4.165, 7.198, 8.877], [-6.272, 10.829, 8.853], [0.019, 7.196, 8.81], [-2.079, 3.573, 8.935], [2.057, 3.606, 9.065], [0.046, 0.03, 11.28], [-1.958, 10.947, 11.326], [-4.11, 7.157, 11.422], [-6.181, 10.746, 11.373], [0.059, 7.416, 11.313], [-2.071, 3.483, 11.494], [2.053, 3.685, 11.671], [-4.123, 12.057, 12.005], [-2.085, 8.531, 12.076], [-4.098, 4.77, 12.286], [-6.15, 8.38, 12.324], [-0.171, 5.026, 12.305], [4.279, 4.699, 12.32], [-8.311, 11.955, 12.34], [-7.516, 10.794, 14.061], [-4.354, 12.532, 14.089], [0.531, 4.124, 14.119], [-1.926, 8.319, 14.19], [-0.696, 6.183, 14.349], [4.789, 3.952, 14.391], [1.713, 2.03, 14.394], [-3.93, 4.574, 14.471], [-6.313, 8.694, 14.513], [-3.132, 10.429, 14.535], [-8.483, 8.824, 15.077], [-5.324, 10.634, 15.088], [-2.814, 6.377, 15.17], [0.208, 8.113, 15.172], [-0.419, 2.192, 15.121], [2.659, 3.956, 15.131], [-6.472, 12.634, 15.494], [1.526, 5.985, 15.504], [-1.612, 4.164, 15.498], [-9.628, 10.811, 15.497], [-0.878, 10.146, 15.538], [-4.029, 8.339, 15.539], [3.895, 5.485, 16.325], [-4.774, 6.042, 16.378], [-7.201, 10.246, 16.398], [-4.106, 12.111, 16.444], [0.78, 3.657, 16.442], [-1.657, 7.863, 16.514], [5.169, 3.275, 16.655], [-0.38, 5.66, 16.675], [-3.511, 3.862, 16.687], [2.072, 1.418, 16.696], [-2.796, 9.844, 16.72], [-5.918, 8.022, 16.743], [3.038, 3.366, 17.471], [0.595, 7.57, 17.528], [-1.845, 11.776, 17.482], [-0.098, 1.556, 17.47], [-2.523, 5.769, 17.529], [-4.949, 9.985, 17.486], [1.83, 5.469, 17.981], [-0.604, 9.683, 18.025], [-9.293, 10.284, 17.978], [-1.321, 3.651, 17.974], [-3.757, 7.863, 18.024], [-6.186, 12.079, 17.979], [0.85, 3.528, 18.732], [-1.586, 7.744, 18.806], [-4.011, 11.947, 18.74], [3.991, 5.316, 18.688], [-4.703, 5.924, 18.746], [-7.135, 10.139, 18.722], [-0.422, 5.737, 19.054], [-2.86, 9.95, 19.078], [5.137, 3.326, 19.03], [-3.559, 3.937, 19.057], [-5.993, 8.158, 19.086], [2.003, 1.534, 19.046], [2.767, 3.83, 19.945], [0.331, 8.053, 20.006], [-2.1, 12.254, 19.972], [-0.367, 2.013, 19.947], [-2.808, 6.236, 20.01], [-5.23, 10.443, 19.978], [1.476, 6.058, 20.301], [-0.95, 10.26, 20.321], [-9.635, 10.856, 20.273], [-1.647, 4.243, 20.276], [-4.079, 8.453, 20.328], [-6.511, 12.67, 20.282], [0.512, 4.117, 21.023], [-1.921, 8.325, 21.099], [-4.353, 12.535, 21.044], [3.637, 5.92, 21.012], [-5.047, 6.519, 21.09], [-7.476, 10.731, 21.045], [-0.706, 6.218, 21.561], [-3.128, 10.433, 21.573], [4.852, 3.808, 21.527], [-3.83, 4.412, 21.564], [-6.269, 8.619, 21.575], [1.732, 2.009, 21.53], [2.697, 3.944, 22.272], [0.282, 8.128, 22.352], [-8.421, 8.755, 22.315], [-0.439, 2.148, 22.269], [-2.858, 6.339, 22.359], [-5.295, 10.562, 22.314], [1.53, 5.961, 22.659], [-0.875, 10.129, 22.659], [-9.584, 10.765, 22.598], [-1.59, 4.142, 22.6], [-4.014, 8.34, 22.672], [-6.447, 12.555, 22.625], [0.806, 3.644, 23.486], [-1.635, 7.842, 23.582], [-4.056, 12.06, 23.536], [3.899, 5.432, 23.485], [-4.771, 6.032, 23.583], [-7.212, 10.238, 23.538], [-0.375, 5.628, 23.913], [-2.781, 9.863, 23.865], [5.184, 3.224, 23.853], [-3.481, 3.832, 23.917], [-5.945, 8.035, 23.867], [2.075, 1.428, 23.853], [3.029, 3.365, 24.668], [0.602, 7.571, 24.711], [-1.853, 11.824, 24.77], [-0.093, 1.548, 24.55], [-2.527, 5.763, 24.71], [-4.957, 9.976, 24.618]]}, "structure_relaxed_in_r2scan": {"lattice_angstrom": [[6.256, 3.612, 0.0], [-10.426, 10.835, 0.0], [-2.065, 4.632, 40.359]], "species": ["Ni", "Ni", "Ni", "Ni", "Ni", "Ni", "Si", "Si", "Si", "Si", "Si", "Si", "Ni", "Ni", "Ni", "Ni", "Ni", "Ni", "Ni", "Ni", "Ni", "Ni", "Ni", "Si", "Si", "Si", "Si", "Si", "Ni", "Ni", "Ni", "Ni", "Ni", "Ni", "S", "S", "S", "S", "S", "S", "S", "Cd", "Cd", "Cd", "Cd", "Cd", "Cd", "Cd", "S", "S", "S", "S", "S", "S", "S", "Cd", "Cd", "Cd", "Cd", "Cd", "Cd", "Cd", "S", "S", "S", "S", "S", "S", "S", "Cd", "Cd", "Cd", "Cd", "Cd", "Cd", "Cd", "S", "S", "S", "S", "S", "S", "S", "Cd", "Cd", "Cd", "Cd", "Cd", "Cd", "Cd", "S", "S", "S", "S", "S", "S", "S", "Cd", "Cd", "Cd", "Cd", "Cd", "Cd", "Cd", "S", "S", "S", "S", "S", "S", "S", "Cd", "Cd", "Cd", "Cd", "Cd", "Cd", "Cd", "S", "S", "S", "S", "S", "S", "S", "Cd", "Cd", "Cd", "Cd", "Cd", "Cd", "Cd", "S", "S", "S", "S", "S", "S", "S", "Ni", "Ni", "Ni", "Ni", "Ni", "Ni", "Ni", "Ni", "Ni", "Ni", "Si", "Si", "Si", "Si", "Si", "Si", "Ni", "Ni", "Ni", "Ni", "Ni", "Ni", "Ni", "Ni", "Ni", "Ni", "Ni", "Ni", "Si", "Si", "Si", "Si", "Si", "Si", "Ni", "Ni", "Ni", "Ni", "Ni", "Ni", "Ni", "Ni", "Ni", "Ni", "Ni", "Ni", "Si", "Si", "Si", "Si", "Si", "Si", "Ni", "Ni", "Ni", "Ni", "Ni", "Ni", "Ni", "Ni", "Ni", "Ni", "Ni", "Ni", "Si", "Si", "Si", "Si", "Si", "Si", "Ni", "Ni", "Ni", "Ni", "Ni", "Ni", "Ni", "Ni", "Ni", "Ni", "Ni", "Ni", "Si", "Si", "Si", "Si", "Si", "Si", "Ni", "Ni", "Ni", "Ni", "Ni", "Ni", "Ni", "Ni", "Ni", "Ni", "Ni", "Ni", "Si", "Si", "Si", "Si", "Si", "Si", "Ni", "Ni", "Ni", "Ni", "Ni", "Ni"], "cartesian_positions_angstrom": [[-3.395, 13.432, -15.356], [-1.005, 9.293, -15.257], [-4.104, 7.439, -15.241], [-6.555, 11.682, -15.217], [-1.655, 3.197, -15.197], [1.45, 5.048, -15.155], [-4.409, 11.529, -14.533], [-7.497, 9.747, -14.533], [-1.911, 7.37, -14.476], [-5.144, 5.51, -14.468], [0.534, 3.02, -14.442], [3.661, 4.825, -14.439], [-0.857, 5.379, -14.201], [2.315, 7.21, -14.195], [-6.386, 7.717, -14.103], [-3.207, 9.559, -14.105], [1.576, 0.983, -14.07], [4.902, 2.9, -14.065], [-2.541, 11.954, -13.441], [-3.215, 5.899, -13.308], [2.456, 3.304, -13.19], [-5.623, 10.06, -13.23], [-0.744, 1.619, -13.103], [-2.1, 3.98, -12.989], [-6.873, 12.228, -12.96], [-4.476, 8.087, -12.946], [0.78, 6.208, -12.906], [-1.486, 10.136, -12.664], [0.12, 4.05, -12.381], [2.993, 5.705, -12.367], [-2.253, 8.068, -12.319], [-5.564, 6.155, -12.298], [-4.626, 12.264, -12.203], [-8.034, 10.31, -12.196], [-10.227, 10.786, -11.932], [-0.128, 7.767, -11.523], [-1.419, 2.828, -11.209], [1.999, 4.093, -11.225], [-3.658, 6.695, -11.221], [-2.424, 11.759, -11.257], [-6.118, 10.924, -11.219], [-0.017, 0.033, -9.32], [0.002, 7.221, -9.028], [2.098, 3.595, -8.747], [-2.156, 10.883, -8.812], [-2.059, 3.549, -8.756], [-4.129, 7.193, -8.725], [-6.263, 10.879, -8.619], [1.981, 1.166, -8.072], [-2.047, 8.477, -8.065], [-6.238, 8.407, -8.054], [-4.164, 4.745, -8.049], [-0.014, 4.875, -8.047], [4.25, 4.728, -8.038], [-4.19, 12.176, -8.04], [-8.341, 12.039, -5.5], [-6.256, 8.427, -5.5], [-4.17, 12.039, -5.5], [-4.17, 4.816, -5.5], [-2.085, 8.427, -5.5], [4.17, 4.816, -5.5], [0.0, 4.816, -5.5], [-6.256, 10.835, -4.666], [-4.17, 7.223, -4.666], [-2.085, 10.835, -4.666], [-2.085, 3.612, -4.666], [0.0, 7.223, -4.666], [0.0, 0.0, -4.666], [2.085, 3.612, -4.666], [-6.256, 10.835, -2.112], [-4.17, 7.223, -2.112], [-2.085, 10.835, -2.112], [-2.085, 3.612, -2.112], [0.0, 7.223, -2.112], [0.0, 0.0, -2.112], [2.085, 3.612, -2.112], [-8.341, 12.039, -1.277], [-6.256, 8.427, -1.277], [-4.17, 12.039, -1.277], [-4.17, 4.816, -1.277], [-2.085, 8.427, -1.277], [4.17, 4.816, -1.277], [0.0, 4.816, -1.277], [-8.341, 12.039, 1.277], [-6.256, 8.427, 1.277], [-4.17, 12.039, 1.277], [-4.17, 4.816, 1.277], [-2.085, 8.427, 1.277], [4.17, 4.816, 1.277], [0.0, 4.816, 1.277], [-6.256, 10.835, 2.112], [-4.17, 7.223, 2.112], [-2.085, 10.835, 2.112], [-2.085, 3.612, 2.112], [0.0, 7.223, 2.112], [0.0, 0.0, 2.112], [2.085, 3.612, 2.112], [-6.256, 10.835, 4.666], [-4.17, 7.223, 4.666], [-2.085, 10.835, 4.666], [-2.085, 3.612, 4.666], [0.0, 7.223, 4.666], [0.0, 0.0, 4.666], [2.085, 3.612, 4.666], [-8.341, 12.039, 5.5], [-6.256, 8.427, 5.5], [-4.17, 12.039, 5.5], [-4.17, 4.816, 5.5], [-2.085, 8.427, 5.5], [4.17, 4.816, 5.5], [0.0, 4.816, 5.5], [-6.221, 8.428, 8.034], [2.094, 1.265, 8.057], [-4.121, 4.796, 8.048], [-4.17, 12.033, 8.058], [-2.083, 8.407, 8.055], [4.098, 4.792, 8.072], [0.015, 4.745, 8.071], [0.0, 0.02, 8.777], [-2.059, 10.836, 8.787], [-4.165, 7.197, 8.869], [-6.272, 10.833, 8.856], [0.026, 7.194, 8.784], [-2.074, 3.571, 8.935], [2.064, 3.606, 9.074], [0.067, 0.024, 11.304], [-1.934, 10.926, 11.329], [-4.097, 7.15, 11.44], [-6.195, 10.747, 11.402], [0.092, 7.403, 11.302], [-2.053, 3.486, 11.522], [2.046, 3.679, 11.718], [-4.099, 12.031, 11.981], [-2.057, 8.511, 12.02], [-4.084, 4.767, 12.286], [-6.14, 8.378, 12.314], [-0.181, 5.058, 12.311], [4.299, 4.692, 12.336], [-8.303, 11.964, 12.368], [-7.51, 10.786, 14.048], [-4.336, 12.51, 14.056], [0.554, 4.1, 14.073], [-1.925, 8.313, 14.146], [-0.687, 6.16, 14.363], [4.798, 3.929, 14.406], [1.719, 2.012, 14.456], [-3.922, 4.544, 14.482], [-6.304, 8.683, 14.506], [-3.133, 10.41, 14.557], [-8.48, 8.806, 15.08], [-5.32, 10.631, 15.086], [-2.829, 6.384, 15.135], [0.197, 8.129, 15.136], [-0.444, 2.195, 15.095], [2.664, 3.971, 15.117], [-6.453, 12.63, 15.49], [1.519, 5.969, 15.5], [-1.604, 4.162, 15.498], [-9.635, 10.785, 15.495], [-0.894, 10.143, 15.536], [-4.02, 8.342, 15.538], [3.9, 5.47, 16.327], [-4.778, 6.04, 16.356], [-7.198, 10.242, 16.396], [-4.102, 12.096, 16.447], [0.787, 3.638, 16.424], [-1.66, 7.856, 16.488], [5.194, 3.226, 16.72], [-0.366, 5.629, 16.709], [-3.488, 3.812, 16.705], [2.093, 1.375, 16.734], [-2.788, 9.824, 16.75], [-5.902, 7.991, 16.752], [3.042, 3.351, 17.453], [0.606, 7.567, 17.492], [-1.829, 11.777, 17.468], [-0.093, 1.545, 17.448], [-2.532, 5.752, 17.494], [-4.957, 9.968, 17.474], [1.828, 5.458, 18.011], [-0.607, 9.673, 18.051], [-9.29, 10.278, 18.023], [-1.31, 3.648, 18.008], [-3.745, 7.86, 18.052], [-6.179, 12.074, 18.027], [0.873, 3.485, 18.704], [-1.556, 7.693, 18.762], [-3.989, 11.909, 18.722], [4.011, 5.279, 18.657], [-4.681, 5.881, 18.696], [-7.113, 10.098, 18.703], [-0.414, 5.726, 19.068], [-2.855, 9.941, 19.095], [5.142, 3.318, 19.07], [-3.554, 3.918, 19.062], [-5.981, 8.139, 19.096], [2.009, 1.524, 19.078], [2.753, 3.858, 19.942], [0.316, 8.081, 19.992], [-2.116, 12.279, 19.965], [-0.387, 2.041, 19.95], [-2.829, 6.265, 19.993], [-5.245, 10.472, 19.975], [1.44, 6.115, 20.338], [-0.984, 10.314, 20.344], [-9.672, 10.92, 20.319], [-1.687, 4.308, 20.306], [-4.112, 8.508, 20.355], [-6.548, 12.73, 20.334], [0.492, 4.142, 20.984], [-1.938, 8.354, 21.05], [-4.369, 12.571, 21.015], [3.62, 5.953, 20.975], [-5.067, 6.552, 21.041], [-7.498, 10.762, 21.013], [-0.726, 6.25, 21.591], [-3.153, 10.457, 21.605], [4.831, 3.835, 21.588], [-3.849, 4.446, 21.594], [-6.278, 8.652, 21.61], [1.718, 2.041, 21.591], [2.65, 4.021, 22.248], [0.244, 8.19, 22.322], [-8.451, 8.803, 22.288], [-0.474, 2.205, 22.258], [-2.893, 6.394, 22.33], [-5.332, 10.62, 22.294], [1.51, 5.994, 22.677], [-0.894, 10.158, 22.661], [-9.591, 10.775, 22.627], [-1.608, 4.169, 22.616], [-4.027, 8.363, 22.686], [-6.461, 12.579, 22.662], [0.804, 3.64, 23.482], [-1.631, 7.831, 23.569], [-4.052, 12.048, 23.531], [3.9, 5.433, 23.481], [-4.766, 6.024, 23.57], [-7.206, 10.226, 23.534], [-0.362, 5.593, 23.944], [-2.755, 9.826, 23.891], [5.215, 3.183, 23.907], [-3.462, 3.805, 23.946], [-5.93, 7.994, 23.893], [2.093, 1.381, 23.909], [3.032, 3.361, 24.63], [0.599, 7.575, 24.668], [-1.854, 11.827, 24.741], [-0.092, 1.545, 24.525], [-2.524, 5.762, 24.696], [-4.949, 9.962, 24.594]]}}, {"contact_face": "(101)", "contact_strains_percent": [-2.3, -2.7], "area_angstrom2": 60.2, "formula": "Cd27Ni54S32Si26", "electron_barrier_eV": 0.78, "hole_barrier_eV": 1.38, "interface_energy_J_per_m2": 1.39, "rough_electron_barrier_at_the_opposite_face_eV": -0.13, "k_mesh": [4, 4, 1], "largest_force_eV_per_angstrom": 0.04, "relaxation_settled": true, "thickest_mixed_layer_angstrom": 0.0, "contact_atoms": 80, "contact_atoms_over_3.6_angstrom_from_the_semiconductors": 53, "structure_from_the_learned_potential": {"lattice_angstrom": [[6.256, 3.612, 0.0], [-4.17, 7.223, 0.0], [1.175, -1.962, 39.37]], "species": ["Si", "Si", "Ni", "Ni", "Ni", "Ni", "Ni", "Ni", "Si", "Si", "Ni", "Ni", "Ni", "Ni", "Si", "Si", "Ni", "Ni", "Ni", "Ni", "S", "S", "S", "S", "Cd", "Cd", "Cd", "Cd", "S", "S", "S", "S", "Cd", "Cd", "Cd", "Cd", "S", "S", "S", "S", "Cd", "Cd", "Cd", "Cd", "S", "S", "S", "S", "Cd", "Cd", "Cd", "Cd", "S", "S", "S", "S", "Cd", "Cd", "Cd", "Cd", "S", "S", "S", "S", "Cd", "Cd", "Cd", "Cd", "S", "S", "S", "S", "Cd", "Cd", "Cd", "S", "S", "S", "S", "Ni", "Si", "Ni", "Ni", "Ni", "Ni", "Ni", "Si", "Ni", "Ni", "Si", "Si", "Si", "Si", "Ni", "Ni", "Ni", "Ni", "Ni", "Ni", "Si", "Si", "Ni", "Ni", "Ni", "Ni", "Si", "Si", "Ni", "Ni", "Ni", "Ni", "Ni", "Ni", "Si", "Si", "Si", "Si", "Ni", "Ni", "Ni", "Ni", "Ni", "Ni", "Si", "Si", "Ni", "Ni", "Ni", "Ni", "Si", "Si", "Ni", "Ni", "Ni", "Ni", "Ni", "Ni", "Si", "Si"], "cartesian_positions_angstrom": [[1.101, 9.664, -15.023], [-2.028, 7.857, -15.018], [-2.752, 5.499, -14.744], [0.383, 7.308, -14.738], [1.65, 5.101, -14.39], [-1.476, 3.298, -14.382], [1.044, 2.538, -14.317], [4.174, 4.344, -14.323], [-0.574, 5.346, -14.031], [2.559, 7.142, -14.032], [-0.737, 9.234, -13.645], [-3.863, 7.42, -13.62], [1.565, 8.837, -12.863], [-1.55, 7.054, -12.854], [2.453, 3.728, -12.798], [-0.675, 1.924, -12.789], [-2.265, 4.67, -12.445], [0.876, 6.441, -12.436], [0.232, 3.964, -12.364], [3.373, 5.767, -12.366], [-3.314, 6.459, -11.618], [-0.136, 8.201, -11.576], [-1.415, 3.218, -11.034], [1.781, 4.932, -11.012], [-4.028, 7.102, -9.116], [-0.04, 7.382, -9.04], [2.039, 3.732, -8.633], [4.231, 7.117, -8.494], [2.03, 1.274, -8.121], [2.104, 8.373, -8.098], [4.319, 4.65, -8.061], [-0.053, 5.002, -8.027], [2.085, 8.427, -5.5], [-2.085, 8.427, -5.5], [4.17, 4.816, -5.5], [0.0, 4.816, -5.5], [-2.085, 3.612, -4.666], [0.0, 7.223, -4.666], [0.0, 0.0, -4.666], [2.085, 3.612, -4.666], [-2.085, 3.612, -2.112], [0.0, 7.223, -2.112], [0.0, 0.0, -2.112], [2.085, 3.612, -2.112], [2.085, 8.427, -1.277], [-2.085, 8.427, -1.277], [4.17, 4.816, -1.277], [0.0, 4.816, -1.277], [2.085, 8.427, 1.277], [-2.085, 8.427, 1.277], [4.17, 4.816, 1.277], [0.0, 4.816, 1.277], [-2.085, 3.612, 2.112], [0.0, 7.223, 2.112], [0.0, 0.0, 2.112], [2.085, 3.612, 2.112], [-2.085, 3.612, 4.666], [0.0, 7.223, 4.666], [0.0, 0.0, 4.666], [2.085, 3.612, 4.666], [2.085, 8.427, 5.5], [-2.085, 8.427, 5.5], [4.17, 4.816, 5.5], [0.0, 4.816, 5.5], [4.337, 4.707, 8.034], [2.069, 8.572, 8.057], [-0.008, 4.814, 8.049], [1.948, 1.133, 8.068], [2.125, 3.621, 8.788], [4.132, 7.174, 8.788], [-0.016, 7.243, 8.814], [-4.159, 7.21, 9.126], [2.167, 3.727, 11.251], [4.148, 7.26, 11.25], [0.063, 7.104, 11.284], [-0.018, 4.707, 12.112], [2.416, 1.46, 12.362], [2.092, 8.046, 12.495], [3.954, 4.902, 12.909], [2.921, 6.551, 13.973], [-0.575, 8.901, 14.212], [-0.13, 4.656, 14.272], [1.407, 1.62, 14.462], [2.323, 4.183, 14.535], [4.742, 3.53, 14.573], [-1.037, 2.37, 14.615], [-3.494, 6.765, 14.675], [1.582, 8.425, 14.701], [-1.27, 6.825, 15.04], [-2.122, 4.447, 15.183], [1.116, 6.13, 15.302], [0.674, 3.244, 15.924], [3.787, 5.04, 16.096], [3.019, 2.66, 16.307], [-0.033, 0.947, 16.408], [2.703, 7.025, 16.715], [-0.471, 5.182, 16.754], [0.242, 7.7, 16.756], [-2.953, 5.858, 16.781], [1.072, 9.774, 16.83], [-2.02, 7.914, 16.977], [-1.2, 2.893, 17.349], [1.914, 4.689, 17.331], [4.293, 4.193, 18.186], [1.153, 2.432, 18.134], [-2.184, 4.573, 18.537], [0.955, 6.404, 18.493], [1.83, 8.48, 18.665], [-1.272, 6.629, 18.717], [-3.75, 7.324, 18.706], [-0.639, 9.111, 18.668], [3.118, 6.214, 19.132], [0.01, 4.431, 19.146], [-0.697, 2.038, 19.452], [2.419, 3.824, 19.465], [0.942, 10.001, 20.157], [-2.178, 8.207, 20.15], [-2.899, 5.812, 20.473], [0.245, 7.63, 20.466], [3.998, 4.726, 20.914], [0.861, 2.923, 20.925], [-1.607, 3.589, 20.901], [1.526, 5.394, 20.91], [2.416, 7.458, 21.086], [-0.711, 5.658, 21.092], [0.124, 0.598, 21.441], [3.247, 2.405, 21.447], [1.439, 9.15, 22.307], [-1.689, 7.348, 22.301], [-0.86, 2.299, 22.666], [2.268, 4.106, 22.671], [3.158, 6.176, 22.85], [0.032, 4.369, 22.859], [-2.437, 5.034, 22.855], [0.687, 6.833, 22.849], [4.452, 3.934, 23.262], [1.322, 2.126, 23.263], [-3.556, 6.976, 23.578], [-0.428, 8.774, 23.579]]}, "structure_relaxed_in_r2scan": {"lattice_angstrom": [[6.256, 3.612, 0.0], [-4.17, 7.223, 0.0], [1.283, -2.123, 39.446]], "species": ["Si", "Si", "Ni", "Ni", "Ni", "Ni", "Ni", "Ni", "Si", "Si", "Ni", "Ni", "Ni", "Ni", "Si", "Si", "Ni", "Ni", "Ni", "Ni", "S", "S", "S", "S", "Cd", "Cd", "Cd", "Cd", "S", "S", "S", "S", "Cd", "Cd", "Cd", "Cd", "S", "S", "S", "S", "Cd", "Cd", "Cd", "Cd", "S", "S", "S", "S", "Cd", "Cd", "Cd", "Cd", "S", "S", "S", "S", "Cd", "Cd", "Cd", "Cd", "S", "S", "S", "S", "Cd", "Cd", "Cd", "Cd", "S", "S", "S", "S", "Cd", "Cd", "Cd", "S", "S", "S", "S", "Ni", "Si", "Ni", "Ni", "Ni", "Ni", "Ni", "Si", "Ni", "Ni", "Si", "Si", "Si", "Si", "Ni", "Ni", "Ni", "Ni", "Ni", "Ni", "Si", "Si", "Ni", "Ni", "Ni", "Ni", "Si", "Si", "Ni", "Ni", "Ni", "Ni", "Ni", "Ni", "Si", "Si", "Si", "Si", "Ni", "Ni", "Ni", "Ni", "Ni", "Ni", "Si", "Si", "Ni", "Ni", "Ni", "Ni", "Si", "Si", "Ni", "Ni", "Ni", "Ni", "Ni", "Ni", "Si", "Si"], "cartesian_positions_angstrom": [[1.135, 9.609, -14.967], [-2.015, 7.788, -14.966], [-2.737, 5.475, -14.815], [0.385, 7.279, -14.807], [1.624, 5.147, -14.387], [-1.515, 3.346, -14.386], [1.013, 2.521, -14.428], [4.184, 4.35, -14.432], [-0.604, 5.389, -13.929], [2.514, 7.198, -13.932], [-0.762, 9.249, -13.8], [-3.863, 7.391, -13.631], [1.465, 8.881, -12.779], [-1.576, 7.128, -12.773], [2.444, 3.709, -12.875], [-0.692, 1.916, -12.868], [-2.302, 4.702, -12.435], [0.852, 6.45, -12.418], [0.23, 3.922, -12.411], [3.368, 5.738, -12.422], [-3.359, 6.478, -11.592], [-0.155, 8.168, -11.454], [-1.419, 3.17, -11.078], [1.797, 4.85, -11.051], [-4.025, 7.117, -9.11], [-0.005, 7.327, -9.016], [2.058, 3.686, -8.698], [4.219, 7.106, -8.571], [2.054, 1.25, -8.09], [2.125, 8.38, -8.074], [4.318, 4.644, -8.05], [-0.037, 4.956, -8.023], [2.085, 8.427, -5.5], [-2.085, 8.427, -5.5], [4.17, 4.816, -5.5], [0.0, 4.816, -5.5], [-2.085, 3.612, -4.666], [0.0, 7.223, -4.666], [0.0, 0.0, -4.666], [2.085, 3.612, -4.666], [-2.085, 3.612, -2.112], [0.0, 7.223, -2.112], [0.0, 0.0, -2.112], [2.085, 3.612, -2.112], [2.085, 8.427, -1.277], [-2.085, 8.427, -1.277], [4.17, 4.816, -1.277], [0.0, 4.816, -1.277], [2.085, 8.427, 1.277], [-2.085, 8.427, 1.277], [4.17, 4.816, 1.277], [0.0, 4.816, 1.277], [-2.085, 3.612, 2.112], [0.0, 7.223, 2.112], [0.0, 0.0, 2.112], [2.085, 3.612, 2.112], [-2.085, 3.612, 4.666], [0.0, 7.223, 4.666], [0.0, 0.0, 4.666], [2.085, 3.612, 4.666], [2.085, 8.427, 5.5], [-2.085, 8.427, 5.5], [4.17, 4.816, 5.5], [0.0, 4.816, 5.5], [4.334, 4.711, 8.032], [2.065, 8.558, 8.062], [-0.01, 4.826, 8.046], [1.952, 1.138, 8.07], [2.12, 3.627, 8.757], [4.136, 7.173, 8.768], [-0.025, 7.245, 8.819], [-4.16, 7.207, 9.121], [2.178, 3.768, 11.231], [4.11, 7.24, 11.242], [-0.016, 7.071, 11.31], [-0.04, 4.664, 12.102], [2.371, 1.5, 12.329], [2.047, 8.0, 12.459], [3.893, 4.908, 12.935], [2.891, 6.585, 13.979], [-0.607, 8.961, 14.18], [-0.145, 4.699, 14.275], [1.371, 1.682, 14.469], [2.304, 4.25, 14.6], [4.731, 3.585, 14.548], [-1.082, 2.444, 14.673], [-3.506, 6.809, 14.622], [1.546, 8.478, 14.726], [-1.288, 6.913, 15.074], [-2.166, 4.544, 15.117], [1.077, 6.196, 15.287], [0.655, 3.266, 15.95], [3.809, 5.038, 16.134], [3.044, 2.651, 16.312], [-0.03, 0.929, 16.403], [2.714, 7.036, 16.7], [-0.493, 5.199, 16.74], [0.224, 7.72, 16.788], [-2.965, 5.906, 16.761], [1.072, 9.779, 16.894], [-2.031, 7.946, 17.059], [-1.186, 2.893, 17.35], [1.907, 4.7, 17.299], [4.283, 4.216, 18.223], [1.149, 2.461, 18.17], [-2.19, 4.594, 18.452], [0.966, 6.407, 18.455], [1.834, 8.484, 18.668], [-1.261, 6.634, 18.726], [-3.755, 7.356, 18.756], [-0.651, 9.151, 18.744], [3.11, 6.279, 19.194], [-0.018, 4.472, 19.187], [-0.721, 2.087, 19.435], [2.384, 3.901, 19.427], [0.995, 9.922, 20.201], [-2.124, 8.126, 20.205], [-2.847, 5.736, 20.473], [0.297, 7.56, 20.48], [4.033, 4.666, 20.895], [0.912, 2.864, 20.898], [-1.575, 3.562, 20.957], [1.546, 5.37, 20.948], [2.45, 7.419, 21.196], [-0.684, 5.624, 21.186], [0.154, 0.555, 21.409], [3.286, 2.354, 21.439], [1.465, 9.12, 22.34], [-1.666, 7.314, 22.344], [-0.808, 2.228, 22.633], [2.31, 4.047, 22.626], [3.209, 6.111, 22.864], [0.074, 4.307, 22.854], [-2.418, 5.008, 22.991], [0.719, 6.795, 22.954], [4.466, 3.909, 23.338], [1.352, 2.114, 23.349], [-3.572, 7.003, 23.529], [-0.414, 8.759, 23.57]]}}, {"contact_face": "(001)", "contact_strains_percent": [5.7, -2.3], "area_angstrom2": 75.3, "formula": "Cd35Ni82S41Si39", "electron_barrier_eV": 0.53, "hole_barrier_eV": 1.63, "interface_energy_J_per_m2": 1.27, "rough_electron_barrier_at_the_opposite_face_eV": 0.06, "k_mesh": [4, 4, 1], "largest_force_eV_per_angstrom": 0.066, "relaxation_settled": true, "thickest_mixed_layer_angstrom": 0.0, "contact_atoms": 121, "contact_atoms_over_3.6_angstrom_from_the_semiconductors": 88, "structure_from_the_learned_potential": {"lattice_angstrom": [[6.256, 3.612, 0.0], [-8.341, 7.223, 0.0], [-0.644, -1.48, 43.458]], "species": ["Ni", "Ni", "Ni", "Ni", "Si", "Si", "Si", "Si", "Ni", "Ni", "Ni", "Ni", "Ni", "Ni", "Ni", "Si", "Si", "Ni", "Si", "Ni", "Ni", "S", "Ni", "S", "S", "S", "S", "Cd", "Cd", "Cd", "Cd", "Cd", "S", "S", "S", "S", "S", "Cd", "Cd", "Cd", "Cd", "Cd", "S", "S", "S", "S", "S", "Cd", "Cd", "Cd", "Cd", "Cd", "S", "S", "S", "S", "S", "Cd", "Cd", "Cd", "Cd", "Cd", "S", "S", "S", "S", "S", "Cd", "Cd", "Cd", "Cd", "Cd", "S", "S", "S", "S", "S", "Cd", "Cd", "Cd", "Cd", "Cd", "S", "S", "S", "S", "S", "Cd", "Cd", "Cd", "Cd", "Cd", "S", "S", "S", "S", "S", "S", "Ni", "Ni", "Ni", "Ni", "Ni", "Ni", "Si", "Si", "Si", "Ni", "Si", "Ni", "Ni", "Ni", "Ni", "Ni", "Ni", "Ni", "Ni", "Si", "Si", "Si", "Si", "Ni", "Ni", "Ni", "Ni", "Ni", "Ni", "Ni", "Ni", "Si", "Si", "Si", "Si", "Ni", "Ni", "Ni", "Ni", "Ni", "Ni", "Ni", "Ni", "Si", "Si", "Si", "Si", "Ni", "Ni", "Ni", "Ni", "Ni", "Ni", "Ni", "Ni", "Si", "Si", "Si", "Si", "Ni", "Ni", "Ni", "Ni", "Ni", "Ni", "Ni", "Ni", "Si", "Si", "Si", "Si", "Ni", "Ni", "Ni", "Ni", "Ni", "Ni", "Ni", "Ni", "Si", "Si", "Si", "Si", "Ni", "Ni", "Ni", "Ni", "Ni", "Ni", "Ni", "Ni", "Si", "Si", "Si", "Si", "Ni", "Ni", "Ni", "Ni"], "cartesian_positions_angstrom": [[-1.226, 9.684, -15.116], [-4.34, 7.932, -14.907], [-1.678, 3.326, -14.835], [1.458, 5.164, -14.783], [3.767, 4.702, -14.308], [0.669, 2.904, -14.299], [-5.403, 5.844, -14.297], [-2.08, 7.751, -14.198], [-0.988, 5.751, -14.114], [-4.134, 3.965, -14.046], [-3.248, 10.077, -13.688], [-6.692, 8.03, -13.627], [-3.565, 6.27, -13.172], [2.542, 3.239, -13.013], [-0.756, 1.733, -12.957], [-2.299, 4.446, -12.83], [-4.634, 8.541, -12.751], [-0.854, 9.122, -12.775], [0.706, 6.417, -12.756], [2.95, 5.852, -12.474], [0.063, 4.214, -12.469], [-8.142, 7.253, -11.96], [-1.589, 6.752, -11.99], [1.905, 4.333, -11.251], [-1.528, 3.042, -11.272], [-3.644, 7.377, -11.213], [0.099, 7.871, -11.19], [-2.066, 10.816, -9.288], [2.109, 3.633, -8.789], [-2.067, 3.531, -8.703], [-4.202, 7.237, -8.682], [-0.084, 7.24, -8.706], [1.994, 1.196, -8.132], [4.271, 4.713, -8.079], [-2.124, 8.549, -8.054], [-4.143, 4.788, -8.054], [-0.012, 4.833, -8.038], [-6.256, 8.427, -5.5], [-4.17, 4.816, -5.5], [-2.085, 8.427, -5.5], [4.17, 4.816, -5.5], [0.0, 4.816, -5.5], [-4.17, 7.223, -4.666], [-2.085, 3.612, -4.666], [0.0, 7.223, -4.666], [0.0, 0.0, -4.666], [2.085, 3.612, -4.666], [-4.17, 7.223, -2.112], [-2.085, 3.612, -2.112], [0.0, 7.223, -2.112], [0.0, 0.0, -2.112], [2.085, 3.612, -2.112], [-6.256, 8.427, -1.277], [-4.17, 4.816, -1.277], [-2.085, 8.427, -1.277], [4.17, 4.816, -1.277], [0.0, 4.816, -1.277], [-6.256, 8.427, 1.277], [-4.17, 4.816, 1.277], [-2.085, 8.427, 1.277], [4.17, 4.816, 1.277], [0.0, 4.816, 1.277], [-4.17, 7.223, 2.112], [-2.085, 3.612, 2.112], [0.0, 7.223, 2.112], [0.0, 0.0, 2.112], [2.085, 3.612, 2.112], [-4.17, 7.223, 4.666], [-2.085, 3.612, 4.666], [0.0, 7.223, 4.666], [0.0, 0.0, 4.666], [2.085, 3.612, 4.666], [-6.256, 8.427, 5.5], [-4.17, 4.816, 5.5], [-2.085, 8.427, 5.5], [4.17, 4.816, 5.5], [0.0, 4.816, 5.5], [-0.014, 4.87, 8.024], [4.229, 4.804, 8.028], [-2.094, 8.404, 8.043], [-4.199, 4.789, 8.068], [2.065, 1.192, 8.071], [2.085, 3.66, 8.776], [-2.059, 3.607, 8.828], [-4.181, 7.206, 8.861], [-2.088, 10.792, 8.932], [-0.03, 7.22, 8.973], [2.23, 3.872, 11.272], [-1.951, 3.587, 11.347], [-4.237, 7.181, 11.426], [-2.087, 10.72, 11.508], [-0.086, 7.23, 11.546], [2.065, 1.44, 11.91], [-4.099, 4.705, 12.068], [4.25, 4.879, 12.336], [-2.219, 8.303, 12.469], [0.078, 4.712, 12.463], [-6.442, 6.532, 13.886], [1.882, 1.487, 14.104], [-3.682, 4.247, 14.166], [-0.475, 5.927, 14.2], [3.915, 5.431, 14.479], [0.758, 3.734, 14.511], [-1.731, 8.133, 14.756], [2.928, 3.495, 15.096], [-0.219, 1.813, 15.209], [-2.612, 6.014, 15.173], [-4.861, 6.305, 15.282], [0.559, 7.738, 15.248], [-1.499, 3.993, 15.596], [1.687, 5.78, 15.601], [-4.278, 8.776, 15.661], [-7.411, 6.991, 15.724], [4.806, 3.874, 16.417], [1.677, 2.152, 16.474], [-0.802, 6.415, 16.52], [-3.804, 4.446, 16.57], [-2.685, 2.479, 16.75], [0.343, 4.439, 16.814], [-2.379, 9.075, 16.828], [-5.568, 7.47, 17.032], [-3.269, 6.904, 17.328], [2.538, 4.206, 17.544], [-0.02, 8.762, 17.376], [-0.552, 2.414, 17.548], [-4.462, 9.24, 18.223], [1.22, 6.443, 18.142], [-7.688, 7.379, 18.193], [-1.83, 4.68, 18.156], [-1.016, 6.785, 18.7], [4.68, 4.13, 18.719], [-4.133, 4.955, 18.704], [1.612, 2.236, 18.762], [-2.146, 8.724, 19.067], [-2.704, 2.484, 19.077], [-5.286, 6.941, 19.156], [0.466, 4.222, 19.113], [-2.886, 6.402, 19.932], [2.842, 3.707, 20.005], [0.244, 8.211, 19.941], [-0.277, 1.888, 20.0], [-4.002, 8.366, 20.363], [1.704, 5.677, 20.34], [-7.163, 6.554, 20.357], [-1.408, 3.862, 20.344], [-0.548, 5.962, 20.91], [5.186, 3.249, 20.911], [-3.668, 4.158, 20.91], [2.071, 1.435, 20.951], [-1.845, 8.213, 21.61], [3.884, 5.514, 21.621], [-4.972, 6.4, 21.654], [0.761, 3.701, 21.638], [-2.711, 6.104, 22.177], [3.016, 3.418, 22.225], [0.418, 7.904, 22.177], [-0.123, 1.612, 22.225], [-4.189, 8.663, 22.587], [1.552, 5.938, 22.588], [-7.321, 6.86, 22.583], [-1.572, 4.135, 22.586], [-0.848, 6.484, 23.431], [4.888, 3.778, 23.456], [-3.968, 4.667, 23.427], [1.75, 1.986, 23.455], [-2.308, 9.016, 23.803], [-2.834, 2.703, 23.833], [-5.453, 7.241, 23.842], [0.296, 4.509, 23.839], [-3.2, 6.92, 24.379], [2.554, 4.218, 24.427], [-0.051, 8.743, 24.364], [-0.584, 2.406, 24.431], [-4.494, 9.182, 25.096], [1.226, 6.468, 25.115], [-7.611, 7.379, 25.101], [-1.875, 4.677, 25.096], [-1.049, 6.815, 25.661], [4.753, 4.024, 25.71], [-4.15, 4.986, 25.654], [1.623, 2.21, 25.706], [-2.18, 8.794, 26.03], [-2.654, 2.382, 26.066], [-5.296, 6.964, 26.092], [0.491, 4.174, 26.068], [-2.885, 6.369, 26.924], [2.883, 3.648, 26.946], [0.244, 8.214, 26.879], [-0.248, 1.852, 26.952], [-4.024, 8.384, 27.364], [1.731, 5.622, 27.27], [-7.147, 6.56, 27.399], [-1.401, 3.841, 27.231], [-0.535, 5.991, 27.827], [5.213, 3.249, 27.936], [-3.694, 4.144, 27.839], [2.081, 1.416, 27.914]]}, "structure_relaxed_in_r2scan": {"lattice_angstrom": [[6.256, 3.612, 0.0], [-8.341, 7.223, 0.0], [-0.637, -1.503, 43.426]], "species": ["Ni", "Ni", "Ni", "Ni", "Si", "Si", "Si", "Si", "Ni", "Ni", "Ni", "Ni", "Ni", "Ni", "Ni", "Si", "Si", "Ni", "Si", "Ni", "Ni", "S", "Ni", "S", "S", "S", "S", "Cd", "Cd", "Cd", "Cd", "Cd", "S", "S", "S", "S", "S", "Cd", "Cd", "Cd", "Cd", "Cd", "S", "S", "S", "S", "S", "Cd", "Cd", "Cd", "Cd", "Cd", "S", "S", "S", "S", "S", "Cd", "Cd", "Cd", "Cd", "Cd", "S", "S", "S", "S", "S", "Cd", "Cd", "Cd", "Cd", "Cd", "S", "S", "S", "S", "S", "Cd", "Cd", "Cd", "Cd", "Cd", "S", "S", "S", "S", "S", "Cd", "Cd", "Cd", "Cd", "Cd", "S", "S", "S", "S", "S", "S", "Ni", "Ni", "Ni", "Ni", "Ni", "Ni", "Si", "Si", "Si", "Ni", "Si", "Ni", "Ni", "Ni", "Ni", "Ni", "Ni", "Ni", "Ni", "Si", "Si", "Si", "Si", "Ni", "Ni", "Ni", "Ni", "Ni", "Ni", "Ni", "Ni", "Si", "Si", "Si", "Si", "Ni", "Ni", "Ni", "Ni", "Ni", "Ni", "Ni", "Ni", "Si", "Si", "Si", "Si", "Ni", "Ni", "Ni", "Ni", "Ni", "Ni", "Ni", "Ni", "Si", "Si", "Si", "Si", "Ni", "Ni", "Ni", "Ni", "Ni", "Ni", "Ni", "Ni", "Si", "Si", "Si", "Si", "Ni", "Ni", "Ni", "Ni", "Ni", "Ni", "Ni", "Ni", "Si", "Si", "Si", "Si", "Ni", "Ni", "Ni", "Ni", "Ni", "Ni", "Ni", "Ni", "Si", "Si", "Si", "Si", "Ni", "Ni", "Ni", "Ni"], "cartesian_positions_angstrom": [[-1.215, 9.683, -15.108], [-4.348, 7.939, -14.89], [-1.682, 3.319, -14.823], [1.452, 5.172, -14.806], [3.793, 4.671, -14.334], [0.671, 2.882, -14.322], [-5.434, 5.842, -14.232], [-2.055, 7.781, -14.167], [-0.973, 5.766, -14.117], [-4.148, 3.98, -14.038], [-3.212, 10.058, -13.668], [-6.701, 8.006, -13.628], [-3.524, 6.278, -13.21], [2.538, 3.245, -13.05], [-0.739, 1.709, -12.977], [-2.3, 4.449, -12.837], [-4.654, 8.556, -12.738], [-0.89, 9.162, -12.72], [0.743, 6.367, -12.737], [2.999, 5.847, -12.541], [0.029, 4.184, -12.515], [-8.142, 7.279, -11.884], [-1.551, 6.749, -12.001], [1.881, 4.372, -11.28], [-1.527, 3.026, -11.291], [-3.664, 7.353, -11.233], [0.135, 7.877, -11.205], [-2.075, 10.834, -9.262], [2.095, 3.63, -8.838], [-2.081, 3.531, -8.751], [-4.213, 7.225, -8.715], [-0.096, 7.225, -8.748], [2.0, 1.203, -8.108], [4.245, 4.72, -8.058], [-2.131, 8.536, -8.042], [-4.154, 4.783, -8.042], [-0.023, 4.823, -8.026], [-6.256, 8.427, -5.5], [-4.17, 4.816, -5.5], [-2.085, 8.427, -5.5], [4.17, 4.816, -5.5], [0.0, 4.816, -5.5], [-4.17, 7.223, -4.666], [-2.085, 3.612, -4.666], [0.0, 7.223, -4.666], [0.0, 0.0, -4.666], [2.085, 3.612, -4.666], [-4.17, 7.223, -2.112], [-2.085, 3.612, -2.112], [0.0, 7.223, -2.112], [0.0, 0.0, -2.112], [2.085, 3.612, -2.112], [-6.256, 8.427, -1.277], [-4.17, 4.816, -1.277], [-2.085, 8.427, -1.277], [4.17, 4.816, -1.277], [0.0, 4.816, -1.277], [-6.256, 8.427, 1.277], [-4.17, 4.816, 1.277], [-2.085, 8.427, 1.277], [4.17, 4.816, 1.277], [0.0, 4.816, 1.277], [-4.17, 7.223, 2.112], [-2.085, 3.612, 2.112], [0.0, 7.223, 2.112], [0.0, 0.0, 2.112], [2.085, 3.612, 2.112], [-4.17, 7.223, 4.666], [-2.085, 3.612, 4.666], [0.0, 7.223, 4.666], [0.0, 0.0, 4.666], [2.085, 3.612, 4.666], [-6.256, 8.427, 5.5], [-4.17, 4.816, 5.5], [-2.085, 8.427, 5.5], [4.17, 4.816, 5.5], [0.0, 4.816, 5.5], [-0.007, 4.886, 8.033], [4.238, 4.803, 8.037], [-2.089, 8.402, 8.058], [-4.205, 4.787, 8.085], [2.065, 1.191, 8.09], [2.09, 3.664, 8.77], [-2.053, 3.611, 8.811], [-4.177, 7.205, 8.868], [-2.089, 10.788, 8.949], [-0.032, 7.223, 9.003], [2.236, 3.901, 11.278], [-1.921, 3.612, 11.343], [-4.214, 7.193, 11.451], [-2.081, 10.737, 11.551], [-0.094, 7.224, 11.62], [2.078, 1.459, 11.892], [-4.083, 4.713, 12.07], [4.254, 4.916, 12.349], [-2.225, 8.331, 12.532], [0.108, 4.692, 12.489], [-6.396, 6.597, 13.9], [1.888, 1.508, 14.089], [-3.676, 4.204, 14.161], [-0.46, 5.914, 14.198], [3.907, 5.44, 14.485], [0.752, 3.731, 14.544], [-1.751, 8.096, 14.826], [2.928, 3.514, 15.112], [-0.232, 1.809, 15.2], [-2.595, 5.954, 15.174], [-4.834, 6.305, 15.288], [0.563, 7.723, 15.235], [-1.495, 3.969, 15.618], [1.686, 5.774, 15.615], [-4.293, 8.777, 15.675], [-7.431, 7.018, 15.711], [4.79, 3.892, 16.425], [1.664, 2.156, 16.47], [-0.8, 6.411, 16.536], [-3.819, 4.454, 16.584], [-2.715, 2.501, 16.794], [0.335, 4.451, 16.843], [-2.408, 9.12, 16.856], [-5.57, 7.464, 17.027], [-3.23, 6.923, 17.325], [2.526, 4.215, 17.55], [-0.046, 8.763, 17.358], [-0.569, 2.429, 17.551], [-4.485, 9.211, 18.267], [1.228, 6.455, 18.194], [-7.658, 7.382, 18.24], [-1.851, 4.677, 18.199], [-1.024, 6.794, 18.694], [4.683, 4.115, 18.702], [-4.15, 4.974, 18.695], [1.585, 2.268, 18.743], [-2.145, 8.718, 19.081], [-2.696, 2.463, 19.099], [-5.281, 6.932, 19.155], [0.455, 4.231, 19.127], [-2.879, 6.383, 19.934], [2.854, 3.692, 20.002], [0.249, 8.195, 19.945], [-0.278, 1.867, 19.997], [-3.986, 8.325, 20.378], [1.724, 5.642, 20.353], [-7.142, 6.519, 20.367], [-1.402, 3.83, 20.356], [-0.539, 5.943, 20.879], [5.198, 3.217, 20.882], [-3.668, 4.139, 20.887], [2.077, 1.418, 20.903], [-1.838, 8.201, 21.654], [3.894, 5.491, 21.668], [-4.963, 6.386, 21.686], [0.77, 3.678, 21.667], [-2.698, 6.08, 22.164], [3.033, 3.378, 22.199], [0.427, 7.884, 22.171], [-0.101, 1.574, 22.198], [-4.187, 8.649, 22.587], [1.551, 5.937, 22.578], [-7.31, 6.85, 22.578], [-1.575, 4.131, 22.579], [-0.859, 6.497, 23.423], [4.886, 3.779, 23.434], [-3.977, 4.683, 23.422], [1.752, 1.98, 23.437], [-2.327, 9.05, 23.815], [-2.859, 2.742, 23.837], [-5.465, 7.254, 23.854], [0.272, 4.544, 23.826], [-3.2, 6.94, 24.337], [2.544, 4.236, 24.347], [-0.064, 8.752, 24.334], [-0.596, 2.424, 24.35], [-4.51, 9.196, 25.117], [1.213, 6.492, 25.108], [-7.618, 7.398, 25.119], [-1.884, 4.706, 25.103], [-1.07, 6.858, 25.642], [4.723, 4.066, 25.661], [-4.16, 4.998, 25.64], [1.593, 2.259, 25.658], [-2.191, 8.808, 26.019], [-2.671, 2.405, 26.044], [-5.295, 6.958, 26.077], [0.483, 4.194, 26.025], [-2.894, 6.353, 26.918], [2.874, 3.664, 26.901], [0.27, 8.201, 26.89], [-0.255, 1.856, 26.906], [-4.007, 8.343, 27.385], [1.727, 5.605, 27.257], [-7.131, 6.529, 27.409], [-1.377, 3.819, 27.211], [-0.532, 5.968, 27.741], [5.204, 3.246, 27.83], [-3.652, 4.089, 27.79], [2.069, 1.431, 27.801]]}}], "notes_on_the_results": {"notes": ["in cells 1, 2 and 3 the two interfaces together are rich in the semiconductor's anions, as the search could choose among a face's endings and add atoms; a real contact with fewer to draw on could have another barrier", "the search could add or remove atoms at the chemical potentials given, as if from a reservoir, and the interface energy includes what that gained; had the two crystals been their only source, with pure elements left over, the same cells would give 2.00 J/m², or less if those elements reacted in turn", "the calculated gap is 0.2 to 0.4 eV narrower than the measured one"]}, "run_times": ["structure search with the learned potential PET-MAD, 4 runs (139 to 251 atoms): 1,135 to 1,991 s each on 16 vCPUs (AMD EPYC).", "r²SCAN relaxation in our DFT code (251 atoms): 251 s on 60 vCPUs (Intel Xeon).", "r²SCAN single point in our DFT code (251 atoms): 1,163 s on 60 vCPUs (Intel Xeon).", "r²SCAN relaxation in our DFT code, 2 runs (139 to 197 atoms): 285 to 446 s each on 16 vCPUs (AMD EPYC).", "r²SCAN single point in our DFT code (139 atoms): 295 s on 16 vCPUs (Intel Xeon).", "r²SCAN single point in our DFT code (197 atoms): 245 s on 60 vCPUs (AMD EPYC)."]}